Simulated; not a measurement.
{"formula": "Ce5Ga2Ge", "space_group": "I4/mcm", "property": "a calculation that gave no result", "of": {"calculation": "magnetocrystalline anisotropy", "settings": {"functional": "r2SCAN", "self-consistent": false}}, "method": {"name": "magnetocrystalline anisotropy, for the crystal as relaxed in r²SCAN", "program": "dft"}, "notes": ["The remaining notes are on the crystal's structure and ground state.", "r²SCAN leaves the 4f electron of trivalent Ce at the Fermi level, which can make an insulator a metal. A partly filled 4f shell has several states in r²SCAN, and a calculation can end in one that is up to 0.1 eV per atom above the lowest.", "r²SCAN can give a metal moments that are too large, or that the real one lacks, and can choose the wrong order."], "caution": "The crystal's structure or ground state is in some doubt; see the notes after the results.", "structure": {"cell": {"a": 8.143, "c": 12.591}, "sites": [["Ce", "4c", 0, 0, 0], ["Ce", "16l", 0.1772, 0.6772, 0.1593], ["Ga", "8h", 0.3834, 0.8834, 0], ["Ge", "4a", 0, 0, 0.25]], "relaxed_in": "r²SCAN", "starting_structure": "a calculated one from the Materials Project"}, "ground_state": {"method": "r²SCAN", "program": "dft", "energy_above_hull_meV_per_atom": 20, "magnetic_order": "ferromagnetic", "kind_of_order_is_decided_in_this_method": false}, "notes_on_the_results": {"notes": ["The anisotropy is not settled, since the spins' response to spin–orbit coupling could not be solved.", "The remaining notes are on the crystal's structure and ground state.", "The magnetic order is undecided, since the states that were compared may fill their orbitals differently."]}, "run_times": {"this_calculation": ["r²SCAN single point with force-theorem magnetic anisotropy, stopped by an error (16 atoms, 5×5×5 k-mesh, spin-polarised): 2.3 min on 16 vCPUs (AMD EPYC)."]}}